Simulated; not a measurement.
{"stack_from_the_bottom_up": "Ru(0001) | Al-terminated CuAl2(110), in a second orientation", "subject": "The electrical resistance and the adhesion of a clean, sharp join of two conductors, as at the floor of a via in a chip's wiring.", "series": ["Sharp joins of CuAl2 and Ru (what changes is their faces or their orientation, and with those the strains of the match)"], "method": {"structure": "Plane-wave PAW r²SCAN in our DFT code, at 0 K, with a smooth cutoff centred on 450 eV and no spin–orbit coupling. The slab has 141 atoms and 82 Å², with vacuum beyond it and a dipole correction. Its crystals share one plane lattice, at which each bulk was relaxed along the normal. Each lead's outer planes keep that bulk's spacing, and the upper ones move as one block. The rest was relaxed with 12 k-points in the plane and 0.2 eV of Gaussian smearing, without spin.", "search": "The learned potentials PET-MAD-XS and PET-MAD proposed forms, in 360 relaxations and short anneals. Those varied each crystal's translation and twin, and the number of each lead's atoms at its face (by whole formula units), which come from or go to its bulk. 2 of 2 independent searches ended within 0.01 J/m² of PET-MAD's lowest. r²SCAN relaxed 4 forms, and a further search followed. It held a compound lead's face at a fixed, higher count of atoms, in 5 separate runs on the same potentials, with 390 relaxations and anneals in all. Added atoms could reach further out by their own volume, but forms whose first layers mixed were set aside. Searches like the first, with that room, went on from its lowest forms for 450 more. r²SCAN relaxed 18 new forms, and the lowest of all that kept both leads' crystals whole is given. The faces, their terminations and orientation, and the repeat were chosen, and not searched. The interfaces were kept sharp, so mixing and reaction weren't tried.", "resistance": "Landauer transmission at zero bias between two semi-infinite perfect crystals, from plane-wave PAW DFT in our DFT code, in r²SCAN, PBEsol and LAK (the meta-GGA of Lebeda, Aschebrock and Kümmel), all on one structure. The junction's potential comes from a slab of 266 atoms, with about 15 Å or more of each crystal, k-points that span 38 Å or more, a Gaussian smearing of 0.1 eV and no search for lower electronic states. Each crystal's potential comes from a bulk run of its own. The plane waves fade out smoothly around 450 eV in r²SCAN, 360 eV in PBEsol and 570 eV in LAK. The conductance per area, G, is averaged over the electrons' energies at 300 K, with the atoms at rest, and is summed over 74 inequivalent k-points in r²SCAN, on a fixed mesh of 12×12. With G₁ and G₂ the perfect crystals' ballistic conductances, the specific resistance is 1/G − (1/G₁ + 1/G₂)/2, a formula that takes the arriving electrons' directions to be randomised. 1 fΩ m² is 10⁻¹⁵ Ω m².", "adhesion": "The work of adhesion parts two materials. A bare lead is left with a perfect, pure face, for which any atoms come from or go to its bulk. Each half keeps the stack's plane lattice, and was shaken and relaxed by r²SCAN, with no search for reconstructions. The energies are single points with 22 k-points and 0.15 eV of smearing, extrapolated to none, each with a search for lower electronic states, which tries other magnetic orders in r²SCAN only. PBEsol and RPBE use r²SCAN's structures, scaled evenly to their own mean volume of the two leads."}, "checks_and_errors": {"resistance": "This method missed its lab check. On sharp joins of 27 pairs of elemental metals, the main method differed from the resistances measured in cold, mostly sputtered multilayers by a factor of 1.8 on average, with 16 too high, and several off by over threefold. A magnet counted by a quarter of the sum of its two spins' resistances. Without the 4 pairs that mix most in those samples the mean factor was 1.6. Where two pairs' measurements differ by over 75%, it ordered them rightly 83% of the time. Through a layer of h-BN it was many orders of magnitude under the one measurement, whose transferred sheet may not have been in clean contact. We found no usable measurement for a conducting liner, a residue or a compound's join. As a second code, SIESTA with TBtrans repeated 88 of our smaller junctions in PBEsol, on the same structures and by the same formula. Of those, 53 had a liner or residue, and 81 were drawn at random. It gave no result on 2 more. It hadn't finished 2 more. Our DFT code's whole resistance differed from SIESTA's by a median 1.9%, and by at most 17%.", "adhesion": "Works of adhesion missed our lab check, on 12 similar pairs, nearly all with Cu. Clean cells at 0 K differed from the measurements, most of which were made hot, by 99% of their size on average (10 too high).", "our_tests_of_these_stacks": "In 12 stacks, longer leads with refined k-points moved the resistance by under 4%, but by 9% through graphene. In eight, denser k-points moved the work by under 1%. Relaxing 4 Å more of each lead moved the work by up to 3%, and the resistance by up to 4% in six joins and by 5, 9 and 21% through three crystalline films. In 12 joins drawn at random, a search of twice the effort from another seed found a form over 0.01 J/m² lower once, by 0.02 J/m². Another orientation can change both values far more. ", "limits": "A real join is often rough, mixed or contaminated. A small repeat has no widely spaced misfit dislocations, and fixes the crystals' orientation and strain."}, "layers_in_r²SCAN": {"lower Ru": {"crystal": "hcp", "surface_cells": 13, "principal_strains_in_the_plane_percent": [0.3, -0.8], "strain_along_the_normal_percent": 0.1}, "upper CuAl2": {"crystal": "θ phase", "surface_cells": 4, "principal_strains_in_the_plane_percent": [0.8, -0.3], "strain_along_the_normal_percent": -0.2, "least_angle_between_its_closest_rows_and_those_of_the_crystal_below_deg": 14}, "atoms_added_to_the_lower_and_the_upper_lead's_perfect_face": [0, 12]}, "resistance": {"by_method": {"r²SCAN": {"specific_resistance_fOhm_m2": 1.93, "conductance_per_fOhm_m2": 0.3599, "perfect_crystal's_ballistic_conductance_per_fOhm_m2": {"lower Ru": 1.69, "upper CuAl2": 0.902}, "percent_of_channels_reflected": {"lower Ru": 78.7, "upper CuAl2": 60.1}, "percent_that_must_reflect_for_want_of_a_channel_at_the_same_wavevector_of_this_cell": {"lower Ru": 47.0, "upper CuAl2": 0.0}, "change_in_the_resistance_on_every_other_k_point_percent": 2.7}, "PBEsol": {"specific_resistance_fOhm_m2": 1.87, "conductance_per_fOhm_m2": 0.3697, "perfect_crystal's_ballistic_conductance_per_fOhm_m2": {"lower Ru": 1.68, "upper CuAl2": 0.923}, "percent_of_channels_reflected": {"lower Ru": 78.0, "upper CuAl2": 60.0}, "percent_that_must_reflect_for_want_of_a_channel_at_the_same_wavevector_of_this_cell": {"lower Ru": 45.0, "upper CuAl2": 0.0}, "change_in_the_resistance_on_every_other_k_point_percent": 1.5}, "LAK": {"specific_resistance_fOhm_m2": 1.97, "conductance_per_fOhm_m2": 0.3541, "perfect_crystal's_ballistic_conductance_per_fOhm_m2": {"lower Ru": 1.7, "upper CuAl2": 0.889}, "percent_of_channels_reflected": {"lower Ru": 79.1, "upper CuAl2": 60.1}, "percent_that_must_reflect_for_want_of_a_channel_at_the_same_wavevector_of_this_cell": {"lower Ru": 47.0, "upper CuAl2": 0.0}, "change_in_the_resistance_on_every_other_k_point_percent": 2.9}}, "range_across_methods_as_percent_of_their_mean": 5.2, "what_it_adds_to_a_via_of_10_by_10_nm_in_r²SCAN_ohm": 19.3, "specific_resistance_if_the_join_scattered_every_electron_at_random_from_r²SCAN's_leads_fOhm_m2": 0.85}, "adhesion": {"lower Ru | upper CuAl2": {"work_of_adhesion_J_m2": {"r²SCAN": 3.97, "PBEsol": 4.13, "RPBE": 3.28}, "work_functions_of_the_parted_faces_in_r²SCAN_eV": {"lower half": 4.97, "upper half": 4.37}}}, "other_low_forms": [{"r²SCAN_energy_over_the_given_form_J_m2": 0.016, "r²SCAN_specific_resistance_fOhm_m2": 1.86, "doubts": ["Some of these results are doubtful; see the notes after them."], "notes_on_the_results": {"doubts": ["In r²SCAN: a crystal's potential in the slab strays from its bulk's by over 0.15 eV somewhere, so the slab may be too short."]}}], "with_copper_for_comparison": {"Cu(111) | Ru(0001)": {"specific_resistance_fOhm_m2": {"r²SCAN": 1.05, "PBEsol": 1.06, "LAK": 1.04}, "work_of_adhesion_J_m2": {"r²SCAN": 3.33, "PBEsol": 3.56, "RPBE": 2.57}}, "Cu(111) | Al-terminated CuAl2(110)": {"work_of_adhesion_J_m2": {"r²SCAN": 2.43, "PBEsol": 2.59, "RPBE": 1.79}}}, "bonds_and_charges_in_r²SCAN": {"lower Ru | upper CuAl2": {"spacing_of_the_two_first_layers_A": 2.1, "their_ranges_of_heights_A": [0.2, 0.43], "pairs_of_the_two_materials": {"Ru-Al": {"shortest_A": 2.5, "within_3.19_A": {"per_nm2": 36.6, "mean_A": 2.6}}, "Ru-Cu": {"shortest_A": 2.62, "within_3.32_A": {"per_nm2": 11.0, "mean_A": 2.67}}}, "atoms_at_the_interface": {"lower Ru": {"Ru": {"atoms": 13}}, "upper CuAl2": {"Al": {"atoms": 10}, "Cu": {"atoms": 3}}}}, "the leads' deeper relaxed planes": {"lower Ru": {"Ru": {"atoms": 26}}, "upper CuAl2": {"Al": {"atoms": 16}, "Cu": {"atoms": 8}}}}, "notes": ["The given form has 12 atoms added to the upper CuAl2's perfect face. That takes diffusion, so a real interface needn't reach it. ", "The upper CuAl2 is Al-terminated as cut and when bare, but here its first layer is 10 Al + 3 Cu.", "In r²SCAN, PBEsol and LAK: a crystal's potential in the slab strays from its bulk's by over 0.15 eV somewhere, so the slab may be too short.", "The first layer of a lead with added atoms, whose spacing is given, ends at the widest gap in height that begins within 1 Å of its outermost atom."], "structure": {"about": "The relaxed slab. Its first 26 atoms and its next 28 are perfect crystal, which the lower and the upper lead continue.", "cell_A": [[9.7503, 0.0, 0.0], [-4.9503, 8.3998, 0.0], [0.0, 0.0, 34.0]], "atoms_A": [["Ru", 0.001, -0.002, 8.634], ["Ru", -0.773, 2.583, 8.634], ["Ru", -1.546, 5.167, 8.634], ["Ru", -2.319, 7.752, 8.634], ["Ru", 1.858, 1.937, 8.634], ["Ru", 1.085, 4.521, 8.634], ["Ru", 0.312, 7.106, 8.634], ["Ru", 4.489, 1.29, 8.634], ["Ru", 3.716, 3.875, 8.634], ["Ru", 2.943, 6.46, 8.634], ["Ru", 7.12, 0.644, 8.634], ["Ru", 6.347, 3.229, 8.634], ["Ru", 5.574, 5.813, 8.634], ["Ru", -3.816, 7.325, 6.5], ["Ru", 0.361, 1.509, 6.5], ["Ru", -0.412, 4.094, 6.5], ["Ru", -1.185, 6.679, 6.5], ["Ru", 2.992, 0.863, 6.5], ["Ru", 2.219, 3.448, 6.5], ["Ru", 1.446, 6.032, 6.5], ["Ru", 5.623, 0.217, 6.5], ["Ru", 4.85, 2.802, 6.5], ["Ru", 4.076, 5.386, 6.5], ["Ru", 3.303, 7.971, 6.5], ["Ru", 7.48, 2.156, 6.5], ["Ru", 6.707, 4.74, 6.5], ["Al", 4.333, 2.588, 24.242], ["Al", -0.542, 2.588, 24.242], ["Al", -3.017, 6.788, 24.242], ["Al", 1.858, 6.788, 24.242], ["Al", -0.643, 8.217, 25.594], ["Al", 4.232, 8.217, 25.594], ["Al", 6.708, 4.017, 25.594], ["Al", 1.832, 4.017, 25.594], ["Al", 1.959, 1.159, 25.594], ["Al", 6.834, 1.159, 25.594], ["Al", 4.359, 5.359, 25.594], ["Al", -0.516, 5.359, 25.594], ["Al", -3.017, 6.788, 26.947], ["Al", 1.858, 6.788, 26.947], ["Al", 4.333, 2.588, 26.947], ["Al", -0.542, 2.588, 26.947], ["Cu", 4.296, 6.788, 27.713], ["Cu", -0.579, 6.788, 27.713], ["Cu", 1.896, 2.588, 27.713], ["Cu", 6.771, 2.588, 27.713], ["Cu", 0.696, 0.488, 27.713], ["Cu", 5.571, 0.488, 27.713], ["Cu", 3.096, 4.688, 27.713], ["Cu", -1.779, 4.688, 27.713], ["Al", 3.133, 0.488, 28.478], ["Al", 8.008, 0.488, 28.478], ["Al", 5.533, 4.688, 28.478], ["Al", 0.658, 4.688, 28.478], ["Ru", -3.781, 7.303, 14.966], ["Ru", 0.323, 1.507, 15.036], ["Ru", -0.403, 4.083, 15.144], ["Ru", -1.194, 6.712, 14.954], ["Ru", 2.988, 0.845, 14.973], ["Ru", 2.207, 3.446, 15.028], ["Ru", 1.467, 6.026, 14.998], ["Ru", 5.638, 0.242, 14.988], ["Ru", 4.842, 2.808, 14.998], ["Ru", 4.089, 5.411, 14.948], ["Ru", 3.286, 7.962, 15.0], ["Ru", 7.488, 2.169, 15.066], ["Ru", 6.683, 4.768, 14.992], ["Ru", 0.001, -0.003, 12.913], ["Ru", -0.778, 2.596, 12.926], ["Ru", -1.534, 5.159, 12.921], ["Ru", -2.32, 7.754, 12.855], ["Ru", 1.841, 1.936, 12.911], ["Ru", 1.071, 4.518, 12.923], ["Ru", 0.323, 7.104, 12.892], ["Ru", 4.486, 1.299, 12.883], ["Ru", 3.707, 3.877, 12.896], ["Ru", 2.937, 6.46, 12.889], ["Ru", 7.127, 0.662, 12.893], ["Ru", 6.356, 3.225, 12.912], ["Ru", 5.572, 5.82, 12.867], ["Ru", -3.821, 7.33, 10.758], ["Ru", 0.352, 1.514, 10.776], ["Ru", -0.411, 4.093, 10.781], ["Ru", -1.181, 6.676, 10.765], ["Ru", 2.988, 0.872, 10.763], ["Ru", 2.212, 3.449, 10.776], ["Ru", 1.442, 6.026, 10.766], ["Ru", 5.625, 0.221, 10.767], ["Ru", 4.851, 2.807, 10.771], ["Ru", 4.074, 5.385, 10.761], ["Ru", 3.3, 7.975, 10.77], ["Ru", 7.486, 2.161, 10.773], ["Ru", 6.712, 4.739, 10.772], ["Al", 3.724, 3.932, 17.026], ["Al", 6.32, 3.349, 17.067], ["Al", -3.057, 6.754, 19.145], ["Al", 1.826, 6.804, 19.156], ["Cu", 1.809, 2.774, 19.216], ["Cu", 4.393, 2.64, 19.124], ["Cu", 4.301, 6.865, 19.269], ["Cu", -0.643, 6.701, 19.203], ["Cu", 3.077, 4.772, 19.267], ["Cu", 6.944, 2.422, 19.194], ["Cu", 0.762, 0.621, 19.202], ["Cu", 5.559, 0.449, 19.174], ["Al", 5.504, 4.597, 20.061], ["Al", 0.546, 4.619, 20.182], ["Al", 3.159, 0.613, 19.93], ["Al", 8.166, 0.578, 20.102], ["Al", 5.562, 1.878, 21.33], ["Al", 0.692, 1.948, 21.375], ["Al", -1.847, 6.032, 21.428], ["Al", 3.056, 6.146, 21.441], ["Al", 3.146, 3.299, 21.353], ["Al", -1.706, 3.191, 21.408], ["Al", -4.214, 7.526, 21.421], ["Al", 0.579, 7.46, 21.404], ["Al", 3.123, 0.494, 22.66], ["Al", 8.017, 0.494, 22.787], ["Al", 5.542, 4.687, 22.739], ["Al", 0.652, 4.685, 22.833], ["Cu", 0.712, 0.499, 23.494], ["Cu", 5.556, 0.489, 23.46], ["Cu", 3.107, 4.685, 23.476], ["Cu", -1.79, 4.673, 23.51], ["Cu", 1.919, 2.583, 23.485], ["Cu", 6.751, 2.582, 23.481], ["Cu", 4.306, 6.793, 23.502], ["Cu", -0.601, 6.793, 23.494], ["Al", 1.154, 4.533, 17.225], ["Al", 1.815, 1.801, 17.026], ["Al", 7.15, 0.606, 17.134], ["Al", 4.463, 1.285, 17.029], ["Cu", 5.525, 5.786, 17.181], ["Al", 0.325, 7.141, 16.96], ["Al", -1.648, 5.362, 17.03], ["Cu", -2.253, 7.826, 17.166], ["Cu", 2.993, 6.382, 17.115], ["Al", 4.807, 8.17, 17.035], ["Al", -0.783, 2.612, 17.392], ["Cu", -1.813, 4.547, 19.313]]}, "run_times": ["r²SCAN relaxation of a bulk crystal, in our DFT code (2 atoms): 7 s on 8 vCPUs (AMD EPYC).", "r²SCAN relaxation of a bulk crystal, in our DFT code (6 atoms): 8 s on 16 vCPUs (AMD EPYC).", "r²SCAN relaxation of the bulk crystals on their common plane lattice, in our DFT code (6 atoms): 39 s on 16 vCPUs (AMD EPYC).", "search for the stack's forms with the learned potentials PET-MAD-XS and PET-MAD, 4 runs (129 to 141 atoms): 493 to 1,309 s each on 16 vCPUs (AMD EPYC).", "r²SCAN relaxation of the stack, in our DFT code, 4 runs (129 to 132 atoms): 403 to 2,249 s each on 16 vCPUs (AMD EPYC, Intel Xeon).", "r²SCAN single point of a strained bulk crystal, in our DFT code (6 atoms): 123 s on 16 vCPUs (Intel Xeon).", "search at one count of a lead's atoms with the learned potentials PET-MAD-XS and PET-MAD, 5 runs (132 to 144 atoms): 319 to 988 s each on 16 vCPUs (AMD EPYC, Intel Xeon).", "r²SCAN relaxation of the stack, in our DFT code, 15 runs (135 to 144 atoms): 16 to 44 s each on one H100.", "r²SCAN single point, in our DFT code, 3 runs (129 to 141 atoms): 69 to 75 s each on one H100.", "r²SCAN relaxation of one of the parted halves, in our DFT code (65 atoms): 96 s on 16 vCPUs (AMD EPYC).", "r²SCAN single point, in our DFT code, 2 runs (64 to 65 atoms): 946 to 974 s each on 16 vCPUs (AMD EPYC, Intel Xeon).", "PBEsol relaxation of a bulk crystal, in our DFT code (2 atoms): 10 s on 8 vCPUs (AMD EPYC).", "PBEsol relaxation of a bulk crystal, in our DFT code (6 atoms): 15 s on 16 vCPUs (AMD EPYC).", "PBEsol single point, in our DFT code, 2 runs (64 to 65 atoms): 418 to 440 s each on 16 vCPUs (AMD EPYC, Intel Xeon).", "RPBE relaxation of a bulk crystal, in our DFT code (2 atoms): 7 s on 8 vCPUs (AMD EPYC).", "RPBE relaxation of a bulk crystal, in our DFT code (6 atoms): 14 s on 16 vCPUs (AMD EPYC).", "RPBE single point, in our DFT code, 2 runs (64 to 65 atoms): 317 to 347 s each on 16 vCPUs (AMD EPYC).", "r²SCAN relaxation of one of the parted halves, in our DFT code (64 atoms): 11 s on one H100.", "PBEsol single point, in our DFT code, 2 runs (129 to 141 atoms): 34 to 39 s each on one H100.", "RPBE single point, in our DFT code, 2 runs (129 to 141 atoms): 35 to 47 s each on one H100.", "PBEsol single point of a strained bulk crystal, in our DFT code (6 atoms): 51 s on 16 vCPUs (Intel Xeon).", "RPBE single point of a strained bulk crystal, in our DFT code (6 atoms): 54 s on 16 vCPUs (Intel Xeon).", "r²SCAN transmission in our DFT code, 3 runs (254 to 266 atoms): 146 to 160 s each on one H100.", "PBEsol transmission in our DFT code, 2 runs (254 to 266 atoms): 111 to 116 s each on one H100.", "LAK transmission in our DFT code, 2 runs (254 to 266 atoms): 171 to 177 s each on one H100."]}